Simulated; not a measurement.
{"formula": "CuMgSnS4", "space_group": "Imma", "property": "magnetic ground state among collinear orders", "method": {"name": "r²SCAN", "program": "dft", "known_error": "On metals with no moment on V to Ni or in an f shell in our tests, it told rightly whether a magnet has a net moment or is an antiferromagnet in 4 of 7, gave moments to 7 of 18 that have no magnetic order, and made weak magnets' moments several times too large. Its competing phases and elements may have used any of our builds. Put on one zero, their energies agreed within 0.13 meV per atom in nine of ten, but about one magnetic run in fifty ended in another state."}, "notes": ["The moments are spins alone, and a site's is that within a sphere whose radius is about 0.4 of its atom's shortest bond.", "A label such as S1 counts that element's sites, in the structure's order.", "The values leave out spin–orbit coupling."], "caution": "Some of these results are doubtful; see the notes after them.", "values": {"magnetic_order": "antiferromagnetic", "kind_of_order_is_decided_in_this_method": false, "net_moment_μB_per_formula_unit": 0.0, "site_moments_μB": {"Cu": [0.14, -0.14], "S1": [0.03, -0.03], "S2": [0.03, -0.03]}}, "structure": {"cell": {"a": 7.249, "b": 7.438, "c": 10.311}, "sites": [["Cu", "4e", 0, 0.25, 0.639], ["Mg", "4c", 0.25, 0.25, 0.25], ["Sn", "4a", 0, 0, 0], ["S", "8h", 0, 0.0085, 0.2449], ["S", "8i", 0.2499, 0.25, 0.499]], "relaxed_in": "r²SCAN", "starting_structure": "a calculated one from the Alexandria database"}, "ground_state": {"method": "r²SCAN", "program": "dft", "energy_above_hull_meV_per_atom": 95}, "notes_on_the_results": {"notes": ["The magnetic order is undecided, since the lowest states are too close to rank with confidence. The values are for one of them. Spins are opposed in all of the Cu–Cu pairs at 4.29 Å and in all at 4.69 Å. The spins form alternating (110) layers, 2.6 Å apart. Only some starts reach its moments, and DFT often gives such a metal moments that the real one lacks, so this one's may not be real.", "This is the lowest state found from 11 collinear starts. With the two compared states relaxed and with the full k-points, this state lies 0.7 meV per Cu below the state without moments."]}}